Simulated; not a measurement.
{"formula": "MgFeScO4", "space_group": "Imma", "property": "magnetic ground state among collinear orders", "method": {"name": "r²SCAN+U (U = 2.5 eV on Fe)", "program": "dft", "known_error": "On oxides and halides with a U in our tests, it told rightly whether a magnet has a net moment or is an antiferromagnet in 158 of 184, missed measured ordered moments by 0.3 μB on average, and gave an order to 10 of 11 that really have none. Its competing phases and elements may have used one too. Put on one zero, their energies agreed within 0.13 meV per atom in nine of ten, but about one magnetic run in fifty ended in another state."}, "notes": ["The moments are spins alone, and a site's is that within a sphere whose radius is about 0.4 of its atom's shortest bond.", "A label such as O1 counts that element's sites, in the structure's order.", "In our tests on oxides, the gap in r²SCAN with a U missed measured ones by 0.5 eV on average, and was about as often too wide as too narrow."], "caution": "Some of these results are doubtful; see the notes after them.", "values": {"magnetic_order": "antiferromagnetic", "kind_of_order_is_decided_in_this_method": true, "net_moment_μB_per_formula_unit": 0.0, "site_moments_μB": {"Fe": [3.85, -3.85], "O1": [0.15, -0.15], "O2": [0.12, -0.12]}, "list_of_orders": [{"order": "the ground state's order (spins opposed in none of the Fe–Fe pairs at 3.63 Å and all at 3.77 Å)", "energy_meV_per_magnetic_atom": -13.6}, {"order": "spins opposed in half of the Fe–Fe pairs at 3.63 Å and half at 3.77 Å", "energy_meV_per_magnetic_atom": -11.6}, {"order": "spins opposed in all of the Fe–Fe pairs at 3.63 Å and none at 3.77 Å", "energy_meV_per_magnetic_atom": -10.0}, {"order": "spins opposed in all of the Fe–Fe pairs at 3.63 Å and half at 3.77 Å", "energy_meV_per_magnetic_atom": -9.9}, {"order": "parallel spins", "energy_meV_per_magnetic_atom": 0}]}, "structure": {"cell": {"a": 5.992, "b": 6.113, "c": 8.516}, "sites": [["Mg", "4c", 0.25, 0.25, 0.25], ["Fe", "4e", 0, 0.25, 0.6292], ["Sc", "4a", 0, 0, 0], ["O", "8h", 0, 0.0095, 0.2456], ["O", "8i", 0.2401, 0.25, 0.0045]], "relaxed_in": "r²SCAN+U (U = 2.5 eV on Fe)", "starting_structure": "a calculated one from the Alexandria database"}, "ground_state": {"method": "r²SCAN+U", "program": "dft", "energy_above_hull_meV_per_atom": 48}, "notes_on_the_results": {"notes": ["By their coarse meshes of k-points, the list's energies can be several meV off.", "Spins are parallel out to 3.63 Å, and opposed in all of the Fe–Fe pairs at 3.77 Å. The spins form alternating (010) layers, 3.1 Å apart.", "This is the lowest state found from ten collinear starts. The list's distances and energies, per Fe, are from rougher runs with fewer k-points, on the structure relaxed from parallel spins. With the full k-points, and relaxed only where that promised a gain, this state lies 13.6 meV per Fe below parallel spins. Relaxing this order promised next to no gain, so its structure is the one to which the parallel start relaxed. The list leaves out further states, from −9.7 up."]}}